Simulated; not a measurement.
{"material": "Be on Ga₂AsP(110)", "family": "semiconductors under one contact", "design": {"semiconductor": "Ga2AsP", "face": "(110)", "contact": "Be"}, "name": "Be on Ga₂AsP(110)", "semiconductor": "Ga2AsP", "semiconductor_face": "(110)", "contact": "Be", "contact_structure": "hcp", "contact_space_group": "P6_3/mmc", "spin": "none, so any magnetic order is left out", "terminating_element": null, "segregated_element": null, "method": "Periodic cells of alternating semiconductor and contact, each with two interfaces and its own orientation of the contact, which takes the strain. The learned potential PET-MAD chose each cell's endings and arrangement. Our DFT code then relaxed all but the semiconductor's middle in r²SCAN (PAW, 480 eV). A barrier joins r²SCAN's Fermi level to the bulk's HSE06 band edges through the electrostatic potential in that middle, with spin–orbit coupling in the valence edge. It and the interface energy are means of the cell's two interfaces. The interface energy is against the bulk semiconductor and the strained contact, whose strain energy is the learned potential's, at the chemical potentials given, which are in the middle of any range that is left free, and against the pure element for any added atoms. That with no reservoir has each cell at the potentials that favour it least, of those that the two crystals allow with the difference between the two mixed elements held as given. A relaxation has settled once its forces are under 0.12 eV/Å and the next step promises under 0.03 eV, or once they are under 0.35 eV/Å and two steps have gained under 0.03 eV.", "check_against_measurements": {"summary": "The calculated electron barriers were compared with 84 published values, for cleanly laid metals and a few silicides on 16 semiconductors, and their difference between two semiconductors under one contact was 0.42 eV off (root mean square), or 0.38 eV without two partly finished cases. Diamond, SiC, GaN and ZnO were then set aside, as their barriers had been 0.6 to 1.2 eV off in separate checks of changing the contact, and on the other eleven it was 0.30 eV off, against 0.58 eV for predicting none, with barriers that were 0.16 eV too low on average, and nearly 0.4 eV on ZnS, ZnTe and CdTe. The difference between two contacts on one III–V crystal was worse than predicting none, and so was that between two nitrides or other such compounds on Si or Ge. On Ge, counting a later comparison, six of the seven contacts that were calculated under 0.35 eV measure 0.49 to 0.60. The ordered alloys, InAs, GaSb, AlSb, AlP, BP, BAs, BeTe, CdSe, the polar faces of CdS, compound contacts on any of these but Si and Ge, hole barriers, interface energies and the effect of changing the face are unchecked.", "properties": {"electron barrier": {"bar": "missed, with an error in a change of 0.42 eV, against a bar of 0.40 and 1.50 for predicting no change, once two partly finished cases are counted", "least_change_taken_as_resolved": "0.45 eV"}}, "failed": {"a barrier's change between two contacts on one III–V crystal": "an error in a change of 0.22 eV, against a bar of 0.40 and 0.17 for predicting no change", "a barrier's change between two nitrides or other such compounds on Si or Ge": "an error in a change of 0.36 eV, against a bar of 0.40 and 0.26 for predicting no change"}}, "notes": ["arsenic's chemical potential is against its layers as r²SCAN relaxed them, which lie much further apart than in grey arsenic", "every interface is clean and at 0 K; the search lets the outer 3 to 4 Å of each crystal mix, which for a reactive metal can take up most or all of the contact, as that may be only 11 Å thick", "the search is short and can miss the lowest arrangement, and the barriers have no image lowering or band bending", "the k-mesh is shifted to leave out the zone's centre, so states at a band's very edge aren't sampled; a negative barrier means that the Fermi level lies in the band, and its size is rough", "VASP supplied the band edges' small steps from the k-mesh to the true extrema, and the spin–orbit shift", "the two mixed elements' chemical potentials differ as the energies of formation of GaAs and GaP do, or as nearly as the contact allows", "Ga₂AsP is an ordered crystal, which stands for the alloy with equal parts"], "caution": "Some of these results are doubtful; see the notes after them.", "electron_barrier_eV": 1.01, "hole_barrier_eV": 0.8, "hse06_band_gap_eV": 1.81, "interface_energy_J_per_m2": 1.72, "interface_energy_with_no_reservoir_J_per_m2": 1.8, "values_are": "means over the cells", "cells_without_a_result": 0, "barrier_standard_error_eV": 0.22, "barrier_standard_error_is": "from these cells' scatter", "chemical_potentials_against_the_elements_eV": {"Ga": -0.44, "As": -0.44, "P": -0.59, "Be": 0.0}, "cells": [{"contact_face": "(0001)", "contact_strains_percent": [0.2, -1.8], "area_angstrom2": 87.4, "formula": "As28Be160Ga52P24", "electron_barrier_eV": 0.63, "hole_barrier_eV": 1.18, "interface_energy_J_per_m2": 1.67, "k_mesh": [4, 2, 1], "largest_force_eV_per_angstrom": 0.05, "relaxation_settled": true, "thickest_mixed_layer_angstrom": 0.0, "contact_atoms": 160, "contact_atoms_over_3.6_angstrom_from_the_semiconductors": 120, "structure_from_the_learned_potential": {"lattice_angstrom": [[7.861, 0.0, 0.0], [0.0, 11.122, 0.0], [-2.718, 3.283, 40.243]], "species": ["Be", "Be", "Be", "Be", "Be", "Be", "Be", "Be", "Be", "Be", "Be", "Be", "Be", "Be", "Be", "Be", "Be", "Be", "Be", "Be", "Be", "Be", "Be", "Be", "Be", "Be", "Be", "Be", "Be", "Be", "Be", "Be", "Be", "Be", "Be", "Be", "Be", "Be", "Be", "Be", "Ga", "Ga", "Ga", "Ga", "As", "As", "As", "As", "P", "P", "P", "P", "Ga", "Ga", "Ga", "Ga", "Ga", "Ga", "Ga", "Ga", "As", "As", "As", "As", "Ga", "P", "Ga", "P", "Ga", "P", "Ga", "P", "As", "Ga", "As", "Ga", "As", "Ga", "As", "Ga", "Ga", "P", "Ga", "P", "Ga", "P", "Ga", "P", "As", "Ga", "As", "Ga", "As", "Ga", "As", "Ga", "Ga", "P", "Ga", "P", "Ga", "P", "Ga", "P", "As", "Ga", "As", "Ga", "As", "Ga", "As", "Ga", "Ga", "P", "Ga", "P", "Ga", "P", "Ga", "P", "As", "As", "As", "As", "Ga", "Ga", "Ga", "Ga", "Ga", "Ga", "Ga", "Ga", "P", "P", "P", "P", "As", "As", "As", "As", "Ga", "Ga", "Ga", "Ga", "Be", "Be", "Be", "Be", "Be", "Be", "Be", "Be", "Be", "Be", "Be", "Be", "Be", "Be", "Be", "Be", "Be", "Be", "Be", "Be", "Be", "Be", "Be", "Be", "Be", "Be", "Be", "Be", "Be", "Be", "Be", "Be", "Be", "Be", "Be", "Be", "Be", "Be", "Be", "Be", "Be", "Be", "Be", "Be", "Be", "Be", "Be", "Be", "Be", "Be", "Be", "Be", "Be", "Be", "Be", "Be", "Be", "Be", "Be", "Be", "Be", "Be", "Be", "Be", "Be", "Be", "Be", "Be", "Be", "Be", "Be", "Be", "Be", "Be", "Be", "Be", "Be", "Be", "Be", "Be", "Be", "Be", "Be", "Be", "Be", "Be", "Be", "Be", "Be", "Be", "Be", "Be", "Be", "Be", "Be", "Be", "Be", "Be", "Be", "Be", "Be", "Be", "Be", "Be", "Be", "Be", "Be", "Be", "Be", "Be", "Be", "Be", "Be", "Be", "Be", "Be", "Be", "Be", "Be", "Be"], "cartesian_positions_angstrom": [[1.702, 7.142, -15.699], [5.632, 7.142, -15.699], [1.678, 2.686, -15.676], [5.609, 2.686, -15.676], [3.646, 1.581, -15.675], [7.577, 1.581, -15.675], [5.621, 0.488, -15.65], [1.691, 0.488, -15.65], [7.584, 10.497, -15.648], [3.654, 10.497, -15.648], [3.652, 8.261, -15.645], [7.582, 8.261, -15.645], [7.58, 3.814, -15.642], [3.649, 3.814, -15.642], [1.685, 9.378, -15.633], [5.615, 9.378, -15.633], [3.672, 6.034, -15.633], [7.602, 6.034, -15.633], [5.62, 4.928, -15.627], [1.69, 4.928, -15.627], [4.954, 8.207, -13.921], [1.024, 8.207, -13.921], [6.908, 2.647, -13.913], [2.978, 2.647, -13.913], [2.948, 7.15, -13.879], [6.878, 7.15, -13.879], [4.96, 1.575, -13.872], [1.03, 1.575, -13.872], [2.984, 9.376, -13.834], [6.915, 9.376, -13.834], [4.962, 6.07, -13.83], [1.031, 6.07, -13.83], [1.03, 3.829, -13.835], [4.96, 3.829, -13.835], [6.903, 0.491, -13.822], [2.973, 0.491, -13.822], [4.928, 10.493, -13.801], [0.998, 10.493, -13.801], [3.012, 4.952, -13.79], [6.942, 4.952, -13.79], [5.974, 8.175, -11.773], [2.043, 8.175, -11.772], [5.822, 2.599, -11.775], [1.892, 2.599, -11.774], [3.839, 4.138, -11.775], [7.769, 4.138, -11.775], [4.032, 9.729, -11.772], [0.102, 9.729, -11.771], [2.029, 6.928, -9.803], [5.959, 6.928, -9.803], [1.919, 1.374, -9.796], [5.85, 1.374, -9.796], [3.991, 5.622, -9.81], [0.06, 5.622, -9.81], [3.886, 11.193, -9.809], [7.817, 11.194, -9.809], [1.969, 8.295, -7.843], [5.9, 8.295, -7.843], [1.976, 2.737, -7.838], [5.906, 2.738, -7.837], [3.929, 9.723, -7.875], [7.86, 9.723, -7.875], [3.946, 4.163, -7.868], [0.016, 4.163, -7.868], [7.866, 0.044, -5.891], [5.894, 6.944, -5.899], [7.861, 5.608, -5.888], [5.902, 1.381, -5.898], [3.936, 0.044, -5.891], [1.964, 6.944, -5.898], [3.931, 5.608, -5.888], [1.972, 1.381, -5.898], [7.861, 9.732, -3.931], [5.896, 8.293, -3.931], [7.861, 4.171, -3.931], [5.896, 2.732, -3.931], [3.93, 9.732, -3.931], [1.965, 8.293, -3.931], [3.93, 4.171, -3.931], [1.965, 2.732, -3.931], [7.861, 0.049, -1.965], [5.896, 6.951, -1.965], [7.861, 5.61, -1.965], [5.896, 1.39, -1.965], [3.93, 0.049, -1.965], [1.965, 6.951, -1.965], [3.93, 5.61, -1.965], [1.965, 1.39, -1.965], [7.861, 9.732, 0.0], [5.896, 8.293, 0.0], [7.861, 4.171, 0.0], [5.896, 2.732, 0.0], [3.93, 9.732, 0.0], [1.965, 8.293, 0.0], [3.93, 4.171, 0.0], [1.965, 2.732, 0.0], [7.861, 0.049, 1.965], [5.896, 6.951, 1.965], [7.861, 5.61, 1.965], [5.896, 1.39, 1.965], [3.93, 0.049, 1.965], [1.965, 6.951, 1.965], [3.93, 5.61, 1.965], [1.965, 1.39, 1.965], [7.861, 9.732, 3.931], [5.896, 8.293, 3.931], [7.861, 4.171, 3.931], [5.896, 2.732, 3.931], [3.93, 9.732, 3.931], [1.965, 8.293, 3.931], [3.93, 4.171, 3.931], [1.965, 2.732, 3.931], [7.854, 0.038, 5.895], [5.896, 6.939, 5.896], [7.86, 5.603, 5.892], [5.888, 1.376, 5.896], [3.924, 0.038, 5.895], [1.965, 6.939, 5.896], [3.929, 5.603, 5.892], [1.957, 1.376, 5.896], [3.918, 4.153, 7.868], [7.848, 4.153, 7.869], [3.933, 9.708, 7.873], [0.003, 9.708, 7.873], [1.958, 2.728, 7.836], [5.888, 2.728, 7.837], [5.892, 8.281, 7.845], [1.962, 8.281, 7.845], [3.982, 11.177, 9.807], [0.052, 11.176, 9.807], [3.865, 5.606, 9.815], [7.796, 5.606, 9.815], [2.018, 1.355, 9.791], [5.948, 1.355, 9.791], [5.828, 6.912, 9.806], [1.898, 6.912, 9.806], [3.837, 9.72, 11.776], [7.767, 9.72, 11.776], [0.085, 4.111, 11.773], [4.016, 4.111, 11.773], [5.824, 8.162, 11.775], [1.894, 8.162, 11.775], [2.031, 2.575, 11.773], [5.961, 2.575, 11.773], [0.913, 4.907, 13.79], [4.843, 4.907, 13.79], [2.926, 10.444, 13.813], [6.856, 10.444, 13.813], [0.951, 0.44, 13.817], [4.882, 0.44, 13.817], [6.824, 3.776, 13.834], [4.873, 9.323, 13.838], [2.894, 3.776, 13.834], [0.942, 9.323, 13.838], [6.822, 6.02, 13.83], [2.891, 6.02, 13.83], [2.892, 1.528, 13.871], [6.823, 1.528, 13.871], [0.978, 7.102, 13.879], [4.908, 7.102, 13.879], [0.948, 2.598, 13.913], [4.878, 2.598, 13.913], [6.83, 8.156, 13.926], [2.9, 8.156, 13.926], [6.162, 4.876, 15.628], [2.231, 4.876, 15.628], [0.25, 5.983, 15.634], [4.181, 5.983, 15.634], [2.238, 9.326, 15.64], [6.168, 9.326, 15.64], [0.272, 3.762, 15.644], [4.203, 3.762, 15.644], [4.201, 8.211, 15.65], [0.271, 8.211, 15.65], [0.272, 10.446, 15.653], [4.202, 10.446, 15.653], [2.232, 0.437, 15.652], [6.162, 0.437, 15.652], [0.275, 1.53, 15.675], [4.205, 1.53, 15.675], [2.243, 2.634, 15.679], [6.173, 2.634, 15.679], [2.222, 7.092, 15.702], [6.152, 7.092, 15.702], [4.873, 2.65, 17.451], [0.943, 2.65, 17.451], [6.838, 3.76, 17.436], [4.87, 4.875, 17.433], [2.908, 3.76, 17.436], [0.939, 4.875, 17.433], [6.833, 5.983, 17.448], [4.864, 7.094, 17.458], [2.903, 5.983, 17.448], [0.934, 7.094, 17.457], [6.831, 8.208, 17.451], [4.868, 9.322, 17.434], [2.9, 8.208, 17.451], [0.938, 9.322, 17.434], [6.839, 10.438, 17.438], [4.875, 0.425, 17.45], [2.908, 10.438, 17.438], [0.945, 0.425, 17.45], [6.838, 1.536, 17.462], [2.907, 1.536, 17.462], [4.196, 3.76, 19.226], [0.266, 3.76, 19.226], [6.16, 4.872, 19.222], [4.196, 5.984, 19.229], [2.229, 4.872, 19.222], [0.266, 5.984, 19.229], [6.161, 7.096, 19.242], [4.196, 8.21, 19.23], [2.231, 7.096, 19.242], [0.265, 8.21, 19.23], [6.162, 9.322, 19.224], [4.199, 10.434, 19.23], [2.231, 9.322, 19.224], [0.268, 10.434, 19.23], [6.165, 0.423, 19.232], [4.199, 1.535, 19.237], [2.235, 0.423, 19.232], [0.269, 1.535, 19.237], [6.164, 2.648, 19.236], [2.233, 2.648, 19.236], [4.869, 2.648, 21.015], [0.938, 2.648, 21.015], [6.832, 3.759, 21.012], [4.866, 4.871, 21.009], [2.901, 3.759, 21.012], [0.935, 4.871, 21.009], [6.831, 5.985, 21.012], [4.867, 7.096, 21.019], [2.9, 5.985, 21.012], [0.937, 7.096, 21.019], [6.835, 8.208, 21.021], [4.869, 9.319, 21.014], [2.905, 8.209, 21.021], [0.939, 9.319, 21.014], [6.834, 10.432, 21.005], [4.869, 0.423, 21.02], [2.903, 10.432, 21.005], [0.939, 0.423, 21.02], [6.835, 1.535, 21.025], [2.905, 1.535, 21.025], [4.19, 3.759, 22.795], [0.259, 3.759, 22.795], [6.158, 4.87, 22.783], [4.191, 5.985, 22.795], [2.227, 4.87, 22.783], [0.26, 5.985, 22.795], [6.156, 7.095, 22.81], [4.194, 8.21, 22.811], [2.225, 7.095, 22.81], [0.264, 8.21, 22.811], [6.161, 9.318, 22.796], [4.2, 10.429, 22.788], [2.231, 9.318, 22.796], [0.27, 10.429, 22.788], [6.166, 0.421, 22.798], [4.198, 1.535, 22.814], [2.235, 0.421, 22.798], [0.268, 1.535, 22.814], [6.157, 2.65, 22.808], [2.227, 2.65, 22.808]]}, "structure_relaxed_in_r2scan": {"lattice_angstrom": [[7.861, 0.0, 0.0], [0.0, 11.122, 0.0], [-2.688, 3.255, 40.254]], "species": ["Be", "Be", "Be", "Be", "Be", "Be", "Be", "Be", "Be", "Be", "Be", "Be", "Be", "Be", "Be", "Be", "Be", "Be", "Be", "Be", "Be", "Be", "Be", "Be", "Be", "Be", "Be", "Be", "Be", "Be", "Be", "Be", "Be", "Be", "Be", "Be", "Be", "Be", "Be", "Be", "Ga", "Ga", "Ga", "Ga", "As", "As", "As", "As", "P", "P", "P", "P", "Ga", "Ga", "Ga", "Ga", "Ga", "Ga", "Ga", "Ga", "As", "As", "As", "As", "Ga", "P", "Ga", "P", "Ga", "P", "Ga", "P", "As", "Ga", "As", "Ga", "As", "Ga", "As", "Ga", "Ga", "P", "Ga", "P", "Ga", "P", "Ga", "P", "As", "Ga", "As", "Ga", "As", "Ga", "As", "Ga", "Ga", "P", "Ga", "P", "Ga", "P", "Ga", "P", "As", "Ga", "As", "Ga", "As", "Ga", "As", "Ga", "Ga", "P", "Ga", "P", "Ga", "P", "Ga", "P", "As", "As", "As", "As", "Ga", "Ga", "Ga", "Ga", "Ga", "Ga", "Ga", "Ga", "P", "P", "P", "P", "As", "As", "As", "As", "Ga", "Ga", "Ga", "Ga", "Be", "Be", "Be", "Be", "Be", "Be", "Be", "Be", "Be", "Be", "Be", "Be", "Be", "Be", "Be", "Be", "Be", "Be", "Be", "Be", "Be", "Be", "Be", "Be", "Be", "Be", "Be", "Be", "Be", "Be", "Be", "Be", "Be", "Be", "Be", "Be", "Be", "Be", "Be", "Be", "Be", "Be", "Be", "Be", "Be", "Be", "Be", "Be", "Be", "Be", "Be", "Be", "Be", "Be", "Be", "Be", "Be", "Be", "Be", "Be", "Be", "Be", "Be", "Be", "Be", "Be", "Be", "Be", "Be", "Be", "Be", "Be", "Be", "Be", "Be", "Be", "Be", "Be", "Be", "Be", "Be", "Be", "Be", "Be", "Be", "Be", "Be", "Be", "Be", "Be", "Be", "Be", "Be", "Be", "Be", "Be", "Be", "Be", "Be", "Be", "Be", "Be", "Be", "Be", "Be", "Be", "Be", "Be", "Be", "Be", "Be", "Be", "Be", "Be", "Be", "Be", "Be", "Be", "Be", "Be"], "cartesian_positions_angstrom": [[1.695, 7.161, -15.687], [5.625, 7.161, -15.687], [1.66, 2.71, -15.683], [5.591, 2.71, -15.683], [3.627, 1.606, -15.684], [7.558, 1.606, -15.684], [5.616, 0.512, -15.654], [1.686, 0.512, -15.654], [7.581, 10.516, -15.632], [3.65, 10.516, -15.632], [3.644, 8.277, -15.656], [7.574, 8.277, -15.656], [7.562, 3.831, -15.639], [3.632, 3.831, -15.639], [1.675, 9.401, -15.637], [5.605, 9.401, -15.637], [3.658, 6.056, -15.637], [7.588, 6.056, -15.637], [5.6, 4.944, -15.624], [1.669, 4.944, -15.624], [4.946, 8.249, -13.93], [1.016, 8.249, -13.93], [6.89, 2.679, -13.935], [2.96, 2.679, -13.935], [2.95, 7.168, -13.867], [6.88, 7.168, -13.867], [4.947, 1.588, -13.871], [1.017, 1.588, -13.871], [2.98, 9.391, -13.856], [6.91, 9.391, -13.856], [4.952, 6.092, -13.833], [1.022, 6.092, -13.833], [1.005, 3.845, -13.854], [4.936, 3.845, -13.854], [6.893, 0.512, -13.838], [2.963, 0.512, -13.838], [4.932, 10.508, -13.791], [1.002, 10.508, -13.791], [2.993, 4.97, -13.787], [6.923, 4.97, -13.787], [6.0, 8.153, -11.774], [2.069, 8.153, -11.774], [5.83, 2.597, -11.788], [1.9, 2.598, -11.788], [3.854, 4.112, -11.736], [7.784, 4.112, -11.736], [4.045, 9.665, -11.726], [0.115, 9.665, -11.726], [2.034, 6.909, -9.774], [5.965, 6.909, -9.774], [1.932, 1.359, -9.784], [5.863, 1.359, -9.784], [3.994, 5.615, -9.811], [0.064, 5.615, -9.811], [3.905, 11.185, -9.817], [7.836, 11.185, -9.817], [1.981, 8.29, -7.849], [5.912, 8.29, -7.849], [1.972, 2.728, -7.848], [5.903, 2.728, -7.848], [3.941, 9.718, -7.869], [7.871, 9.718, -7.869], [3.944, 4.153, -7.863], [0.013, 4.153, -7.863], [7.87, 0.04, -5.904], [5.898, 6.944, -5.888], [7.864, 5.603, -5.903], [5.906, 1.38, -5.888], [3.94, 0.04, -5.904], [1.968, 6.944, -5.888], [3.934, 5.603, -5.903], [1.975, 1.38, -5.888], [7.861, 9.732, -3.931], [5.896, 8.293, -3.931], [7.861, 4.171, -3.931], [5.896, 2.732, -3.931], [3.93, 9.732, -3.931], [1.965, 8.293, -3.931], [3.93, 4.171, -3.931], [1.965, 2.732, -3.931], [7.861, 0.049, -1.965], [5.896, 6.951, -1.965], [7.861, 5.61, -1.965], [5.896, 1.39, -1.965], [3.93, 0.049, -1.965], [1.965, 6.951, -1.965], [3.93, 5.61, -1.965], [1.965, 1.39, -1.965], [7.861, 9.732, 0.0], [5.896, 8.293, 0.0], [7.861, 4.171, 0.0], [5.896, 2.732, 0.0], [3.93, 9.732, 0.0], [1.965, 8.293, 0.0], [3.93, 4.171, 0.0], [1.965, 2.732, 0.0], [7.861, 0.049, 1.965], [5.896, 6.951, 1.965], [7.861, 5.61, 1.965], [5.896, 1.39, 1.965], [3.93, 0.049, 1.965], [1.965, 6.951, 1.965], [3.93, 5.61, 1.965], [1.965, 1.39, 1.965], [7.861, 9.732, 3.931], [5.896, 8.293, 3.931], [7.861, 4.171, 3.931], [5.896, 2.732, 3.931], [3.93, 9.732, 3.931], [1.965, 8.293, 3.931], [3.93, 4.171, 3.931], [1.965, 2.732, 3.931], [7.849, 0.042, 5.904], [5.891, 6.947, 5.89], [7.856, 5.606, 5.902], [5.883, 1.384, 5.89], [3.918, 0.042, 5.904], [1.961, 6.947, 5.89], [3.926, 5.606, 5.902], [1.953, 1.384, 5.89], [3.915, 4.164, 7.865], [7.846, 4.164, 7.865], [3.917, 9.723, 7.869], [-0.014, 9.723, 7.869], [1.956, 2.738, 7.848], [5.887, 2.738, 7.848], [5.876, 8.294, 7.853], [1.945, 8.294, 7.853], [3.958, 11.194, 9.812], [0.028, 11.194, 9.812], [3.853, 5.624, 9.818], [7.784, 5.624, 9.818], [1.998, 1.368, 9.781], [5.928, 1.368, 9.781], [5.813, 6.922, 9.784], [1.883, 6.922, 9.784], [3.812, 9.687, 11.726], [7.742, 9.687, 11.726], [0.059, 4.111, 11.732], [3.989, 4.111, 11.732], [5.783, 8.17, 11.784], [1.853, 8.17, 11.784], [2.016, 2.596, 11.789], [5.946, 2.596, 11.789], [0.918, 4.906, 13.791], [4.849, 4.906, 13.791], [2.908, 10.443, 13.8], [6.838, 10.443, 13.8], [0.94, 0.445, 13.83], [4.87, 0.445, 13.83], [6.839, 3.776, 13.856], [4.865, 9.317, 13.866], [2.908, 3.776, 13.856], [0.934, 9.317, 13.866], [6.828, 6.027, 13.83], [2.897, 6.027, 13.83], [2.89, 1.528, 13.865], [6.82, 1.528, 13.865], [0.964, 7.107, 13.865], [4.894, 7.107, 13.865], [0.953, 2.614, 13.934], [4.883, 2.614, 13.934], [6.828, 8.179, 13.935], [2.898, 8.179, 13.935], [6.171, 4.874, 15.616], [2.241, 4.874, 15.616], [0.25, 5.99, 15.636], [4.181, 5.99, 15.636], [2.236, 9.33, 15.645], [6.166, 9.33, 15.645], [0.278, 3.761, 15.64], [4.208, 3.761, 15.64], [4.199, 8.208, 15.663], [0.268, 8.208, 15.663], [0.26, 10.446, 15.632], [4.191, 10.446, 15.632], [2.227, 0.442, 15.648], [6.157, 0.442, 15.648], [0.28, 1.536, 15.683], [4.21, 1.536, 15.683], [2.246, 2.638, 15.684], [6.176, 2.638, 15.684], [2.215, 7.095, 15.686], [6.145, 7.095, 15.686], [4.876, 2.643, 17.453], [0.945, 2.643, 17.453], [6.841, 3.765, 17.43], [4.87, 4.878, 17.416], [2.911, 3.765, 17.43], [0.939, 4.878, 17.416], [6.835, 5.985, 17.438], [4.866, 7.099, 17.456], [2.905, 5.985, 17.438], [0.935, 7.099, 17.456], [6.833, 8.209, 17.451], [4.867, 9.32, 17.434], [2.902, 8.209, 17.451], [0.937, 9.32, 17.434], [6.836, 10.436, 17.423], [4.875, 0.429, 17.444], [2.905, 10.436, 17.423], [0.944, 0.429, 17.444], [6.838, 1.534, 17.458], [2.908, 1.534, 17.458], [4.203, 3.761, 19.222], [0.272, 3.761, 19.222], [6.169, 4.871, 19.215], [4.2, 5.982, 19.227], [2.238, 4.871, 19.215], [0.269, 5.982, 19.227], [6.166, 7.098, 19.243], [4.204, 8.208, 19.241], [2.235, 7.098, 19.243], [0.274, 8.208, 19.241], [6.168, 9.318, 19.226], [4.201, 10.432, 19.22], [2.237, 9.318, 19.226], [0.271, 10.432, 19.22], [6.169, 0.424, 19.231], [4.207, 1.535, 19.246], [2.238, 0.424, 19.231], [0.277, 1.535, 19.246], [6.169, 2.645, 19.241], [2.238, 2.645, 19.241], [4.876, 2.643, 21.03], [0.946, 2.643, 21.03], [6.842, 3.76, 21.016], [4.869, 4.871, 21.005], [2.911, 3.76, 21.016], [0.939, 4.871, 21.005], [6.838, 5.98, 21.016], [4.874, 7.095, 21.032], [2.908, 5.98, 21.016], [0.944, 7.095, 21.032], [6.838, 8.206, 21.03], [4.875, 9.317, 21.021], [2.908, 8.206, 21.03], [0.945, 9.317, 21.021], [6.842, 10.431, 21.009], [4.875, 0.421, 21.021], [2.912, 10.431, 21.009], [0.945, 0.421, 21.021], [6.84, 1.531, 21.033], [2.91, 1.531, 21.033], [4.203, 3.758, 22.803], [0.273, 3.758, 22.803], [6.171, 4.865, 22.792], [4.202, 5.973, 22.802], [2.241, 4.865, 22.792], [0.272, 5.973, 22.802], [6.167, 7.096, 22.825], [4.206, 8.208, 22.833], [2.237, 7.096, 22.825], [0.275, 8.208, 22.833], [6.174, 9.314, 22.808], [4.213, 10.428, 22.798], [2.244, 9.314, 22.808], [0.283, 10.428, 22.798], [6.177, 0.417, 22.806], [4.214, 1.528, 22.827], [2.247, 0.417, 22.806], [0.284, 1.528, 22.827], [6.175, 2.643, 22.83], [2.245, 2.643, 22.83]]}}, {"contact_face": "(10-11)", "contact_strains_percent": [-1.8, -3.4], "area_angstrom2": 43.7, "formula": "As14Be80Ga27P16", "electron_barrier_eV": 1.39, "hole_barrier_eV": 0.42, "interface_energy_J_per_m2": 1.68, "k_mesh": [4, 4, 1], "largest_force_eV_per_angstrom": 0.077, "relaxation_settled": true, "thickest_mixed_layer_angstrom": 0.2, "contact_atoms": 80, "contact_atoms_over_3.6_angstrom_from_the_semiconductors": 57, "structure_from_the_learned_potential": {"lattice_angstrom": [[3.93, 5.561, 0.0], [-3.93, 5.561, 0.0], [1.974, 0.514, 42.789]], "species": ["Be", "Be", "Be", "Be", "Be", "Be", "Be", "Be", "Be", "Be", "Be", "Be", "Be", "Be", "Be", "Be", "Be", "Be", "Be", "P", "Be", "P", "As", "As", "Ga", "Ga", "P", "P", "Ga", "Ga", "Ga", "Ga", "As", "As", "Ga", "P", "Ga", "P", "As", "Ga", "As", "Ga", "Ga", "P", "Ga", "P", "As", "Ga", "As", "Ga", "Ga", "P", "Ga", "P", "As", "Ga", "As", "Ga", "Ga", "P", "Ga", "P", "As", "As", "Ga", "Ga", "Ga", "Ga", "P", "P", "As", "Ga", "Ga", "As", "P", "Be", "P", "Ga", "Be", "Be", "Be", "Be", "Be", "Be", "Be", "Be", "Be", "Be", "Be", "Be", "Be", "Be", "Be", "Be", "Be", "Be", "Be", "Be", "Be", "Be", "Be", "Be", "Be", "Be", "Be", "Be", "Be", "Be", "Be", "Be", "Be", "Be", "Be", "Be", "Be", "Be", "Be", "Be", "Be", "Be", "Be", "Be", "Be", "Be", "Be", "Be", "Be", "Be", "Be", "Be", "Be", "Be", "Be", "Be", "Be", "Be", "Be"], "cartesian_positions_angstrom": [[0.294, 4.016, -17.169], [0.269, 10.719, -17.04], [0.298, 8.463, -17.042], [0.293, 6.178, -17.015], [0.319, 1.796, -17.031], [2.375, 6.291, -16.861], [-1.54, 5.11, -16.847], [2.392, 4.001, -16.837], [-1.495, 7.366, -16.826], [-1.493, 2.935, -16.78], [-2.705, 4.042, -15.341], [1.158, 7.385, -15.328], [1.241, 2.864, -15.286], [-2.592, 6.192, -15.263], [1.408, 5.114, -15.251], [-0.525, 4.162, -15.203], [-0.664, 1.786, -15.094], [-0.642, 8.715, -15.069], [-0.162, 10.785, -13.819], [-1.548, 7.264, -13.728], [0.011, 5.723, -13.604], [2.07, 6.576, -13.529], [-0.047, 4.241, -11.91], [0.063, 9.771, -11.87], [-1.974, 8.42, -11.714], [1.984, 8.28, -11.705], [-1.96, 6.99, -9.818], [1.974, 6.915, -9.783], [-0.022, 5.592, -9.87], [0.038, 11.168, -9.868], [1.97, 8.284, -7.844], [-1.961, 8.313, -7.856], [-0.007, 4.176, -7.875], [0.016, 9.737, -7.881], [0.007, 0.039, -5.907], [-1.964, 6.956, -5.894], [-0.003, 5.603, -5.904], [1.968, 6.941, -5.883], [0.0, 9.732, -3.931], [-1.965, 8.293, -3.931], [0.0, 4.171, -3.931], [1.965, 8.293, -3.931], [0.0, 0.049, -1.965], [-1.965, 6.951, -1.965], [0.0, 5.61, -1.965], [1.965, 6.951, -1.965], [0.0, 9.732, 0.0], [-1.965, 8.293, 0.0], [0.0, 4.171, 0.0], [1.965, 8.293, 0.0], [0.0, 0.049, 1.965], [-1.965, 6.951, 1.965], [0.0, 5.61, 1.965], [1.965, 6.951, 1.965], [0.0, 9.732, 3.931], [-1.965, 8.293, 3.931], [0.0, 4.171, 3.931], [1.965, 8.293, 3.931], [-0.004, 0.034, 5.91], [-1.969, 6.943, 5.887], [-0.005, 5.599, 5.897], [1.96, 6.943, 5.894], [-0.007, 4.155, 7.855], [-0.005, 9.725, 7.883], [-1.968, 8.285, 7.852], [1.956, 8.283, 7.865], [-0.021, 5.607, 9.806], [-0.004, 11.133, 9.881], [-1.977, 6.944, 9.811], [1.953, 6.929, 9.828], [-0.008, 4.119, 11.736], [-1.933, 8.33, 11.744], [1.921, 8.294, 11.769], [-0.012, 9.771, 11.912], [-2.062, 6.784, 13.555], [-0.051, 11.19, 13.601], [1.932, 6.86, 13.729], [-0.001, 5.357, 13.796], [0.81, 7.913, 15.302], [-3.177, 6.769, 15.347], [0.739, 3.57, 15.398], [0.699, 10.132, 15.479], [2.792, 5.623, 15.558], [-1.095, 6.791, 15.557], [-1.08, 2.323, 15.571], [-1.033, 9.005, 15.643], [-1.063, 4.518, 15.693], [1.653, 8.982, 17.052], [-2.283, 7.898, 17.057], [-2.245, 5.667, 17.063], [1.676, 4.527, 17.081], [1.666, 6.776, 17.096], [-0.16, 7.852, 17.295], [-0.169, 1.178, 17.307], [-0.131, 5.64, 17.334], [-0.155, 3.438, 17.373], [-0.149, 10.095, 17.436], [-1.365, 8.973, 18.791], [-1.369, 6.754, 18.795], [-1.371, 4.539, 18.792], [-1.364, 2.304, 18.799], [2.557, 5.652, 18.793], [0.755, 8.966, 19.099], [0.744, 6.756, 19.068], [0.746, 4.537, 19.103], [0.749, 2.312, 19.068], [-3.185, 5.65, 19.086], [-0.46, 7.865, 20.516], [-0.458, 5.649, 20.521], [-0.46, 3.415, 20.516], [-0.454, 1.197, 20.52], [-0.457, 10.092, 20.517], [1.653, 7.867, 20.798], [1.659, 5.645, 20.803], [1.654, 3.418, 20.806], [-2.274, 6.756, 20.798], [-2.27, 4.534, 20.809], [0.453, 6.752, 22.243], [0.452, 4.531, 22.228], [0.457, 2.306, 22.243], [-3.48, 5.644, 22.241], [0.457, 8.98, 22.235], [2.566, 6.763, 22.515], [2.565, 4.528, 22.531], [-1.363, 7.864, 22.519], [-1.364, 5.64, 22.532], [-1.358, 3.416, 22.535], [1.362, 5.656, 23.953], [1.356, 3.404, 23.964], [-2.56, 6.75, 23.978], [-2.571, 4.521, 23.962], [1.362, 7.871, 23.973], [3.483, 5.649, 24.255], [-0.456, 8.971, 24.236], [-0.446, 6.753, 24.25], [-0.456, 4.535, 24.261], [-0.461, 2.299, 24.245]]}, "structure_relaxed_in_r2scan": {"lattice_angstrom": [[3.93, 5.561, 0.0], [-3.93, 5.561, 0.0], [2.03, 0.51, 42.785]], "species": ["Be", "Be", "Be", "Be", "Be", "Be", "Be", "Be", "Be", "Be", "Be", "Be", "Be", "Be", "Be", "Be", "Be", "Be", "Be", "P", "Be", "P", "As", "As", "Ga", "Ga", "P", "P", "Ga", "Ga", "Ga", "Ga", "As", "As", "Ga", "P", "Ga", "P", "As", "Ga", "As", "Ga", "Ga", "P", "Ga", "P", "As", "Ga", "As", "Ga", "Ga", "P", "Ga", "P", "As", "Ga", "As", "Ga", "Ga", "P", "Ga", "P", "As", "As", "Ga", "Ga", "Ga", "Ga", "P", "P", "As", "Ga", "Ga", "As", "P", "Be", "P", "Ga", "Be", "Be", "Be", "Be", "Be", "Be", "Be", "Be", "Be", "Be", "Be", "Be", "Be", "Be", "Be", "Be", "Be", "Be", "Be", "Be", "Be", "Be", "Be", "Be", "Be", "Be", "Be", "Be", "Be", "Be", "Be", "Be", "Be", "Be", "Be", "Be", "Be", "Be", "Be", "Be", "Be", "Be", "Be", "Be", "Be", "Be", "Be", "Be", "Be", "Be", "Be", "Be", "Be", "Be", "Be", "Be", "Be", "Be", "Be"], "cartesian_positions_angstrom": [[0.224, 4.029, -17.16], [0.217, 10.727, -16.992], [0.25, 8.493, -17.002], [0.238, 6.171, -16.926], [0.256, 1.812, -16.971], [2.318, 6.346, -16.81], [-1.61, 5.146, -16.823], [2.317, 4.043, -16.824], [-1.561, 7.39, -16.796], [-1.554, 2.965, -16.738], [-2.728, 4.089, -15.302], [1.058, 7.391, -15.243], [1.183, 2.894, -15.256], [-2.626, 6.23, -15.238], [1.36, 5.129, -15.23], [-0.561, 4.227, -15.207], [-0.733, 1.914, -15.043], [-0.701, 8.838, -15.102], [-0.176, 10.769, -13.812], [-1.462, 7.313, -13.784], [0.012, 5.682, -13.598], [2.077, 6.547, -13.509], [-0.017, 4.221, -11.881], [0.097, 9.773, -11.845], [-1.925, 8.407, -11.721], [2.005, 8.27, -11.672], [-1.929, 6.976, -9.819], [1.997, 6.899, -9.764], [0.003, 5.574, -9.846], [0.064, 11.166, -9.839], [1.989, 8.274, -7.829], [-1.937, 8.298, -7.853], [0.016, 4.164, -7.862], [0.036, 9.731, -7.871], [0.021, 0.038, -5.901], [-1.95, 6.955, -5.893], [0.009, 5.598, -5.9], [1.979, 6.937, -5.878], [0.0, 9.732, -3.931], [-1.965, 8.293, -3.931], [0.0, 4.171, -3.931], [1.965, 8.293, -3.931], [0.0, 0.049, -1.965], [-1.965, 6.951, -1.965], [0.0, 5.61, -1.965], [1.965, 6.951, -1.965], [0.0, 9.732, 0.0], [-1.965, 8.293, 0.0], [0.0, 4.171, 0.0], [1.965, 8.293, 0.0], [0.0, 0.049, 1.965], [-1.965, 6.951, 1.965], [0.0, 5.61, 1.965], [1.965, 6.951, 1.965], [0.0, 9.732, 3.931], [-1.965, 8.293, 3.931], [0.0, 4.171, 3.931], [1.965, 8.293, 3.931], [-0.005, 0.045, 5.9], [-1.97, 6.958, 5.896], [-0.006, 5.61, 5.887], [1.96, 6.958, 5.9], [-0.012, 4.181, 7.852], [-0.009, 9.75, 7.879], [-1.973, 8.303, 7.852], [1.952, 8.301, 7.86], [-0.023, 5.626, 9.802], [-0.002, 11.151, 9.875], [-1.979, 6.964, 9.806], [1.952, 6.943, 9.816], [-0.025, 4.14, 11.719], [-1.945, 8.356, 11.734], [1.91, 8.305, 11.755], [-0.014, 9.791, 11.894], [-2.063, 6.823, 13.546], [-0.03, 11.214, 13.612], [1.945, 6.861, 13.718], [0.009, 5.382, 13.801], [0.849, 7.957, 15.292], [-3.156, 6.78, 15.36], [0.766, 3.509, 15.371], [0.739, 10.159, 15.459], [2.866, 5.647, 15.562], [-1.057, 6.788, 15.546], [-1.034, 2.33, 15.557], [-0.974, 9.022, 15.63], [-1.01, 4.52, 15.684], [1.68, 8.993, 17.016], [-2.236, 7.896, 17.069], [-2.213, 5.685, 17.024], [1.708, 4.541, 17.018], [1.706, 6.796, 17.076], [-0.127, 7.861, 17.289], [-0.138, 1.195, 17.314], [-0.097, 5.648, 17.312], [-0.118, 3.454, 17.367], [-0.108, 10.106, 17.426], [-1.339, 8.986, 18.774], [-1.337, 6.777, 18.798], [-1.352, 4.552, 18.773], [-1.334, 2.311, 18.795], [2.584, 5.669, 18.775], [0.776, 8.968, 19.094], [0.778, 6.758, 19.091], [0.77, 4.559, 19.102], [0.773, 2.341, 19.07], [-3.171, 5.664, 19.076], [-0.439, 7.875, 20.522], [-0.442, 5.664, 20.53], [-0.437, 3.438, 20.54], [-0.443, 1.213, 20.527], [-0.441, 10.105, 20.533], [1.671, 7.89, 20.807], [1.662, 5.658, 20.791], [1.671, 3.426, 20.806], [-2.258, 6.764, 20.816], [-2.257, 4.555, 20.808], [0.464, 6.767, 22.253], [0.457, 4.54, 22.252], [0.463, 2.328, 22.256], [-3.465, 5.662, 22.272], [0.463, 9.004, 22.252], [2.575, 6.773, 22.54], [2.573, 4.551, 22.54], [-1.358, 7.881, 22.528], [-1.356, 5.648, 22.538], [-1.353, 3.421, 22.543], [1.364, 5.675, 23.957], [1.357, 3.413, 23.985], [-2.562, 6.759, 23.995], [-2.564, 4.537, 23.976], [1.354, 7.883, 23.992], [3.481, 5.678, 24.28], [-0.453, 8.979, 24.265], [-0.45, 6.768, 24.269], [-0.441, 4.553, 24.293], [-0.466, 2.314, 24.269]]}}, {"contact_face": "(10-10)", "contact_strains_percent": [1.9, -3.3], "area_angstrom2": 87.4, "formula": "As28Be154Ga52P24", "electron_barrier_eV": 1.02, "hole_barrier_eV": 0.79, "interface_energy_J_per_m2": 1.81, "k_mesh": [4, 4, 1], "largest_force_eV_per_angstrom": 0.079, "relaxation_settled": true, "thickest_mixed_layer_angstrom": 0.0, "contact_atoms": 154, "contact_atoms_over_3.6_angstrom_from_the_semiconductors": 112, "structure_from_the_learned_potential": {"lattice_angstrom": [[7.861, 5.561, 0.0], [-7.861, 5.561, 0.0], [-1.463, 1.467, 40.018]], "species": ["Be", "Be", "Be", "Be", "Be", "Be", "Be", "Be", "Be", "Be", "Be", "Be", "Be", "Be", "Be", "Be", "Be", "Be", "Be", "Be", "Be", "Be", "Be", "Be", "Be", "Be", "Be", "Be", "Be", "Be", "Be", "Be", "Be", "Be", "Be", "Be", "Be", "Be", "Be", "Be", "Be", "Be", "Be", "Be", "As", "Ga", "Ga", "Ga", "Ga", "As", "As", "As", "P", "P", "P", "Ga", "P", "Ga", "Ga", "Ga", "Ga", "Ga", "Ga", "Ga", "As", "As", "As", "As", "Ga", "P", "Ga", "P", "Ga", "P", "Ga", "P", "As", "Ga", "As", "Ga", "As", "Ga", "As", "Ga", "Ga", "P", "Ga", "P", "Ga", "P", "Ga", "P", "As", "Ga", "As", "Ga", "As", "Ga", "As", "Ga", "Ga", "P", "Ga", "P", "Ga", "P", "Ga", "P", "As", "Ga", "As", "Ga", "As", "Ga", "As", "Ga", "Ga", "P", "Ga", "P", "Ga", "P", "Ga", "P", "As", "As", "As", "As", "Ga", "Ga", "Ga", "Ga", "Ga", "Ga", "Ga", "P", "Ga", "P", "P", "P", "As", "As", "Ga", "As", "Ga", "Ga", "Ga", "As", "Be", "Be", "Be", "Be", "Be", "Be", "Be", "Be", "Be", "Be", "Be", "Be", "Be", "Be", "Be", "Be", "Be", "Be", "Be", "Be", "Be", "Be", "Be", "Be", "Be", "Be", "Be", "Be", "Be", "Be", "Be", "Be", "Be", "Be", "Be", "Be", "Be", "Be", "Be", "Be", "Be", "Be", "Be", "Be", "Be", "Be", "Be", "Be", "Be", "Be", "Be", "Be", "Be", "Be", "Be", "Be", "Be", "Be", "Be", "Be", "Be", "Be", "Be", "Be", "Be", "Be", "Be", "Be", "Be", "Be", "Be", "Be", "Be", "Be", "Be", "Be", "Be", "Be", "Be", "Be", "Be", "Be", "Be", "Be", "Be", "Be", "Be", "Be", "Be", "Be", "Be", "Be", "Be", "Be", "Be", "Be", "Be", "Be", "Be", "Be", "Be", "Be", "Be", "Be", "Be", "Be", "Be", "Be", "Be", "Be"], "cartesian_positions_angstrom": [[2.437, 5.083, -16.437], [-1.855, 4.067, -16.422], [4.587, 5.579, -16.422], [-4.005, 3.569, -16.421], [6.737, 6.093, -16.413], [-0.42, 8.103, -16.396], [1.718, 8.606, -16.403], [-4.713, 7.097, -16.383], [0.302, 4.579, -16.377], [1.011, 1.042, -16.376], [-2.57, 7.584, -16.358], [5.287, 7.595, -15.771], [3.151, 7.103, -15.731], [1.022, 6.592, -15.704], [-0.424, 2.564, -15.697], [3.865, 3.567, -15.698], [-1.848, 9.623, -15.695], [1.719, 3.065, -15.678], [-3.284, 5.57, -15.677], [0.294, 10.133, -15.689], [-1.117, 6.078, -15.662], [-5.429, 5.07, -15.636], [1.415, 4.849, -14.458], [5.655, 5.843, -14.478], [-2.921, 3.781, -14.464], [-0.058, 0.799, -14.437], [2.788, 8.838, -14.444], [0.65, 8.332, -14.436], [3.514, 5.372, -14.434], [-3.664, 7.336, -14.426], [-0.811, 4.322, -14.392], [-1.49, 7.813, -14.359], [-5.788, 6.86, -14.273], [-1.542, 2.232, -13.878], [2.108, 6.843, -13.768], [4.926, 3.856, -13.779], [2.842, 3.357, -13.754], [4.263, 7.346, -13.756], [-0.775, 9.908, -13.774], [-2.222, 5.847, -13.732], [0.64, 2.83, -13.694], [1.292, 10.372, -13.682], [-0.065, 6.274, -13.639], [-4.34, 5.296, -13.68], [-0.133, 4.341, -11.994], [-1.822, 8.028, -11.953], [2.073, 8.208, -11.865], [-2.154, 2.818, -11.778], [1.891, 2.635, -11.708], [3.992, 3.936, -11.752], [0.097, 9.683, -11.744], [-4.013, 4.359, -11.701], [2.012, 6.94, -9.838], [5.876, 6.983, -9.856], [-1.908, 6.92, -9.835], [3.951, 5.606, -9.888], [-5.956, 6.959, -9.748], [0.066, 5.616, -9.808], [-0.045, 11.183, -9.832], [-3.94, 5.684, -9.737], [1.98, 8.287, -7.862], [-1.938, 8.293, -7.872], [-1.981, 2.719, -7.856], [1.97, 2.771, -7.812], [3.956, 4.167, -7.901], [-0.008, 4.157, -7.867], [0.01, 9.733, -7.871], [-3.929, 4.178, -7.832], [-3.923, 5.615, -5.875], [1.968, 6.944, -5.9], [0.004, 0.042, -5.894], [-1.962, 6.956, -5.903], [-0.003, 5.613, -5.894], [5.896, 6.942, -5.896], [3.934, 5.597, -5.907], [-5.892, 6.948, -5.888], [-3.93, 4.171, -3.931], [1.965, 8.293, -3.931], [0.0, 9.732, -3.931], [-1.965, 8.293, -3.931], [0.0, 4.171, -3.931], [-1.965, 2.732, -3.931], [3.93, 4.171, -3.931], [1.965, 2.732, -3.931], [-3.93, 5.61, -1.965], [1.965, 6.951, -1.965], [0.0, 0.049, -1.965], [-1.965, 6.951, -1.965], [0.0, 5.61, -1.965], [5.896, 6.951, -1.965], [3.93, 5.61, -1.965], [-5.896, 6.951, -1.965], [-3.93, 4.171, 0.0], [1.965, 8.293, 0.0], [0.0, 9.732, 0.0], [-1.965, 8.293, 0.0], [0.0, 4.171, 0.0], [-1.965, 2.732, 0.0], [3.93, 4.171, 0.0], [1.965, 2.732, 0.0], [-3.93, 5.61, 1.965], [1.965, 6.951, 1.965], [0.0, 0.049, 1.965], [-1.965, 6.951, 1.965], [0.0, 5.61, 1.965], [5.896, 6.951, 1.965], [3.93, 5.61, 1.965], [-5.896, 6.951, 1.965], [-3.93, 4.171, 3.931], [1.965, 8.293, 3.931], [0.0, 9.732, 3.931], [-1.965, 8.293, 3.931], [0.0, 4.171, 3.931], [-1.965, 2.732, 3.931], [3.93, 4.171, 3.931], [1.965, 2.732, 3.931], [-3.93, 5.609, 5.878], [1.961, 6.94, 5.898], [-0.004, 0.038, 5.896], [-1.97, 6.951, 5.901], [-0.01, 5.61, 5.896], [5.89, 6.938, 5.893], [3.927, 5.594, 5.909], [-5.898, 6.944, 5.885], [-3.942, 4.171, 7.836], [-0.003, 9.724, 7.871], [-0.021, 4.151, 7.867], [3.942, 4.16, 7.901], [1.955, 2.764, 7.809], [-1.993, 2.711, 7.855], [-1.952, 8.286, 7.872], [1.967, 8.279, 7.863], [-3.961, 5.675, 9.741], [-0.062, 11.172, 9.831], [0.046, 5.605, 9.81], [-5.975, 6.948, 9.74], [3.934, 5.597, 9.886], [-1.929, 6.91, 9.837], [1.993, 6.93, 9.84], [5.861, 6.971, 9.853], [-4.03, 4.346, 11.702], [0.078, 9.667, 11.742], [1.869, 2.631, 11.696], [3.966, 3.933, 11.761], [-2.169, 2.806, 11.778], [2.059, 8.196, 11.871], [-1.843, 8.023, 11.951], [-0.146, 4.321, 11.987], [-0.09, 6.231, 13.641], [-4.366, 5.258, 13.686], [1.269, 10.333, 13.685], [0.611, 2.785, 13.694], [-2.25, 5.801, 13.739], [-0.802, 9.863, 13.775], [4.237, 7.302, 13.752], [2.814, 3.309, 13.756], [4.904, 3.804, 13.783], [2.084, 6.797, 13.767], [-1.567, 2.187, 13.878], [-5.813, 6.819, 14.276], [-1.516, 7.767, 14.358], [-0.837, 4.275, 14.401], [3.49, 5.325, 14.428], [0.627, 8.286, 14.436], [-3.688, 7.293, 14.431], [2.762, 8.793, 14.445], [-0.084, 0.756, 14.441], [-2.944, 3.736, 14.469], [5.63, 5.797, 14.482], [1.389, 4.803, 14.465], [-5.459, 5.023, 15.638], [-1.147, 6.029, 15.67], [0.263, 10.086, 15.692], [-3.314, 5.524, 15.681], [1.688, 3.016, 15.683], [-1.877, 9.576, 15.699], [3.834, 3.52, 15.7], [-0.455, 2.516, 15.702], [0.99, 6.544, 15.707], [3.123, 7.053, 15.733], [5.258, 7.548, 15.773], [-2.597, 7.54, 16.362], [0.983, 0.997, 16.379], [0.274, 4.53, 16.384], [-4.741, 7.052, 16.387], [1.69, 8.559, 16.405], [-0.448, 8.058, 16.398], [6.709, 6.047, 16.419], [-4.032, 3.52, 16.423], [4.56, 5.531, 16.426], [-1.882, 4.019, 16.429], [2.409, 5.035, 16.441], [-1.527, 2.248, 17.723], [1.338, 10.346, 17.673], [0.614, 2.758, 17.685], [4.191, 7.304, 17.714], [-4.381, 5.288, 17.688], [2.762, 3.255, 17.69], [-2.237, 5.791, 17.691], [4.91, 3.755, 17.69], [-0.094, 6.288, 17.68], [-0.802, 9.824, 17.69], [2.051, 6.799, 17.722], [-0.087, 0.733, 18.381], [2.763, 8.826, 18.386], [-5.811, 6.805, 18.358], [5.629, 5.783, 18.386], [-2.952, 3.77, 18.389], [-3.668, 7.303, 18.373], [-0.809, 4.274, 18.384], [-1.519, 7.805, 18.363], [1.338, 4.773, 18.387], [0.618, 8.312, 18.379], [3.482, 5.276, 18.387], [-0.453, 2.501, 19.67], [-5.457, 5.037, 19.657], [1.691, 3.003, 19.667], [5.266, 7.554, 19.68], [-3.31, 5.539, 19.666], [3.836, 3.506, 19.671], [-1.166, 6.041, 19.665], [-1.88, 9.57, 19.663], [0.975, 6.542, 19.67], [0.262, 10.083, 19.664], [3.122, 7.048, 19.673], [0.977, 0.99, 20.356], [-4.026, 3.516, 20.348], [-4.739, 7.055, 20.348], [6.698, 6.037, 20.357], [-1.879, 4.021, 20.362], [-2.595, 7.556, 20.353], [0.264, 4.52, 20.359], [-0.453, 8.061, 20.352], [2.408, 5.024, 20.36], [1.692, 8.569, 20.347], [4.555, 5.524, 20.36], [0.617, 2.756, 21.66], [-4.386, 5.288, 21.631], [2.76, 3.253, 21.647], [-1.52, 2.245, 21.644], [-2.242, 5.791, 21.642], [4.909, 3.756, 21.657], [-0.095, 6.289, 21.635], [-0.814, 9.826, 21.639], [2.048, 6.793, 21.638], [1.329, 10.343, 21.63], [4.195, 7.299, 21.637], [-5.813, 6.803, 22.331], [-2.958, 3.766, 22.301], [-3.668, 7.305, 22.332], [-0.092, 0.738, 22.347], [-0.815, 4.274, 22.341], [-1.524, 7.804, 22.342], [1.333, 4.771, 22.333], [0.62, 8.317, 22.3], [3.48, 5.27, 22.332], [2.759, 8.824, 22.309], [5.629, 5.778, 22.331]]}, "structure_relaxed_in_r2scan": {"lattice_angstrom": [[7.861, 5.561, 0.0], [-7.861, 5.561, 0.0], [-1.448, 1.462, 40.014]], "species": ["Be", "Be", "Be", "Be", "Be", "Be", "Be", "Be", "Be", "Be", "Be", "Be", "Be", "Be", "Be", "Be", "Be", "Be", "Be", "Be", "Be", "Be", "Be", "Be", "Be", "Be", "Be", "Be", "Be", "Be", "Be", "Be", "Be", "Be", "Be", "Be", "Be", "Be", "Be", "Be", "Be", "Be", "Be", "Be", "As", "Ga", "Ga", "Ga", "Ga", "As", "As", "As", "P", "P", "P", "Ga", "P", "Ga", "Ga", "Ga", "Ga", "Ga", "Ga", "Ga", "As", "As", "As", "As", "Ga", "P", "Ga", "P", "Ga", "P", "Ga", "P", "As", "Ga", "As", "Ga", "As", "Ga", "As", "Ga", "Ga", "P", "Ga", "P", "Ga", "P", "Ga", "P", "As", "Ga", "As", "Ga", "As", "Ga", "As", "Ga", "Ga", "P", "Ga", "P", "Ga", "P", "Ga", "P", "As", "Ga", "As", "Ga", "As", "Ga", "As", "Ga", "Ga", "P", "Ga", "P", "Ga", "P", "Ga", "P", "As", "As", "As", "As", "Ga", "Ga", "Ga", "Ga", "Ga", "Ga", "Ga", "P", "Ga", "P", "P", "P", "As", "As", "Ga", "As", "Ga", "Ga", "Ga", "As", "Be", "Be", "Be", "Be", "Be", "Be", "Be", "Be", "Be", "Be", "Be", "Be", "Be", "Be", "Be", "Be", "Be", "Be", "Be", "Be", "Be", "Be", "Be", "Be", "Be", "Be", "Be", "Be", "Be", "Be", "Be", "Be", "Be", "Be", "Be", "Be", "Be", "Be", "Be", "Be", "Be", "Be", "Be", "Be", "Be", "Be", "Be", "Be", "Be", "Be", "Be", "Be", "Be", "Be", "Be", "Be", "Be", "Be", "Be", "Be", "Be", "Be", "Be", "Be", "Be", "Be", "Be", "Be", "Be", "Be", "Be", "Be", "Be", "Be", "Be", "Be", "Be", "Be", "Be", "Be", "Be", "Be", "Be", "Be", "Be", "Be", "Be", "Be", "Be", "Be", "Be", "Be", "Be", "Be", "Be", "Be", "Be", "Be", "Be", "Be", "Be", "Be", "Be", "Be", "Be", "Be", "Be", "Be", "Be", "Be"], "cartesian_positions_angstrom": [[2.423, 5.099, -16.44], [-1.869, 4.077, -16.423], [4.574, 5.597, -16.428], [-4.017, 3.573, -16.426], [6.723, 6.104, -16.419], [-0.421, 8.116, -16.394], [1.707, 8.626, -16.411], [-4.713, 7.115, -16.37], [0.294, 4.591, -16.392], [0.994, 1.058, -16.36], [-2.586, 7.596, -16.348], [5.27, 7.601, -15.772], [3.13, 7.119, -15.748], [1.025, 6.616, -15.701], [-0.442, 2.564, -15.7], [3.851, 3.586, -15.697], [-1.86, 9.64, -15.693], [1.704, 3.086, -15.663], [-3.298, 5.573, -15.673], [0.28, 10.15, -15.69], [-1.116, 6.095, -15.632], [-5.435, 5.087, -15.629], [1.394, 4.867, -14.463], [5.642, 5.853, -14.499], [-2.942, 3.784, -14.5], [-0.079, 0.806, -14.45], [2.781, 8.862, -14.474], [0.643, 8.372, -14.469], [3.498, 5.401, -14.469], [-3.67, 7.347, -14.426], [-0.83, 4.32, -14.42], [-1.49, 7.841, -14.34], [-5.796, 6.877, -14.212], [-1.564, 2.229, -13.885], [2.103, 6.868, -13.774], [4.918, 3.896, -13.782], [2.842, 3.403, -13.759], [4.25, 7.353, -13.79], [-0.792, 9.93, -13.78], [-2.223, 5.841, -13.725], [0.615, 2.834, -13.665], [1.282, 10.387, -13.704], [-0.065, 6.332, -13.619], [-4.353, 5.312, -13.677], [-0.18, 4.419, -12.054], [-1.757, 8.03, -11.927], [2.069, 8.113, -11.835], [-2.174, 2.818, -11.804], [1.932, 2.56, -11.749], [4.022, 3.859, -11.712], [0.131, 9.673, -11.729], [-4.058, 4.334, -11.695], [2.037, 6.916, -9.774], [5.891, 6.987, -9.852], [-1.887, 6.881, -9.824], [3.973, 5.588, -9.888], [-5.953, 6.954, -9.741], [0.103, 5.601, -9.777], [-0.04, 11.182, -9.836], [-3.936, 5.67, -9.748], [1.987, 8.286, -7.84], [-1.922, 8.278, -7.878], [-1.981, 2.705, -7.858], [1.98, 2.764, -7.816], [3.973, 4.155, -7.9], [-0.004, 4.136, -7.855], [0.017, 9.73, -7.873], [-3.922, 4.177, -7.83], [-3.917, 5.611, -5.88], [1.975, 6.94, -5.885], [0.008, 0.04, -5.903], [-1.956, 6.952, -5.898], [0.002, 5.612, -5.9], [5.902, 6.942, -5.887], [3.944, 5.593, -5.915], [-5.884, 6.946, -5.885], [-3.93, 4.171, -3.931], [1.965, 8.293, -3.931], [0.0, 9.732, -3.931], [-1.965, 8.293, -3.931], [0.0, 4.171, -3.931], [-1.965, 2.732, -3.931], [3.93, 4.171, -3.931], [1.965, 2.732, -3.931], [-3.93, 5.61, -1.965], [1.965, 6.951, -1.965], [0.0, 0.049, -1.965], [-1.965, 6.951, -1.965], [0.0, 5.61, -1.965], [5.896, 6.951, -1.965], [3.93, 5.61, -1.965], [-5.896, 6.951, -1.965], [-3.93, 4.171, 0.0], [1.965, 8.293, 0.0], [0.0, 9.732, 0.0], [-1.965, 8.293, 0.0], [0.0, 4.171, 0.0], [-1.965, 2.732, 0.0], [3.93, 4.171, 0.0], [1.965, 2.732, 0.0], [-3.93, 5.61, 1.965], [1.965, 6.951, 1.965], [0.0, 0.049, 1.965], [-1.965, 6.951, 1.965], [0.0, 5.61, 1.965], [5.896, 6.951, 1.965], [3.93, 5.61, 1.965], [-5.896, 6.951, 1.965], [-3.93, 4.171, 3.931], [1.965, 8.293, 3.931], [0.0, 9.732, 3.931], [-1.965, 8.293, 3.931], [0.0, 4.171, 3.931], [-1.965, 2.732, 3.931], [3.93, 4.171, 3.931], [1.965, 2.732, 3.931], [-3.923, 5.606, 5.883], [1.97, 6.937, 5.888], [0.002, 0.035, 5.906], [-1.963, 6.948, 5.899], [-0.004, 5.609, 5.902], [5.896, 6.938, 5.887], [3.938, 5.588, 5.917], [-5.89, 6.941, 5.884], [-3.931, 4.167, 7.832], [0.006, 9.719, 7.876], [-0.014, 4.129, 7.856], [3.962, 4.145, 7.901], [1.969, 2.754, 7.817], [-1.99, 2.695, 7.859], [-1.933, 8.267, 7.883], [1.978, 8.276, 7.848], [-3.95, 5.656, 9.754], [-0.056, 11.165, 9.843], [0.086, 5.585, 9.786], [-5.969, 6.936, 9.736], [3.96, 5.574, 9.892], [-1.902, 6.868, 9.831], [2.022, 6.899, 9.783], [5.878, 6.973, 9.852], [-4.072, 4.314, 11.698], [0.119, 9.649, 11.736], [1.911, 2.535, 11.744], [3.996, 3.838, 11.709], [-2.196, 2.789, 11.809], [2.062, 8.094, 11.847], [-1.779, 8.014, 11.934], [-0.205, 4.396, 12.066], [-0.09, 6.283, 13.634], [-4.373, 5.268, 13.689], [1.262, 10.345, 13.712], [0.593, 2.79, 13.659], [-2.244, 5.786, 13.729], [-0.813, 9.884, 13.787], [4.23, 7.308, 13.788], [2.817, 3.357, 13.761], [4.897, 3.846, 13.78], [2.082, 6.821, 13.782], [-1.586, 2.183, 13.885], [-5.818, 6.832, 14.219], [-1.515, 7.792, 14.342], [-0.85, 4.271, 14.436], [3.479, 5.352, 14.459], [0.618, 8.326, 14.485], [-3.693, 7.301, 14.43], [2.763, 8.815, 14.471], [-0.1, 0.761, 14.452], [-2.967, 3.738, 14.515], [5.616, 5.806, 14.504], [1.373, 4.822, 14.464], [-5.456, 5.041, 15.632], [-1.141, 6.048, 15.641], [0.259, 10.105, 15.697], [-3.318, 5.526, 15.68], [1.678, 3.038, 15.662], [-1.882, 9.592, 15.693], [3.828, 3.535, 15.697], [-0.464, 2.516, 15.706], [0.999, 6.566, 15.707], [3.11, 7.067, 15.751], [5.25, 7.552, 15.776], [-2.611, 7.549, 16.356], [0.97, 1.012, 16.365], [0.269, 4.538, 16.397], [-4.737, 7.068, 16.368], [1.68, 8.572, 16.412], [-0.443, 8.069, 16.397], [6.701, 6.058, 16.419], [-4.034, 3.519, 16.437], [4.557, 5.544, 16.435], [-1.887, 4.022, 16.428], [2.4, 5.046, 16.442], [-1.534, 2.252, 17.729], [1.334, 10.356, 17.673], [0.613, 2.768, 17.679], [4.187, 7.313, 17.734], [-4.377, 5.3, 17.684], [2.763, 3.269, 17.694], [-2.233, 5.797, 17.693], [4.904, 3.765, 17.686], [-0.096, 6.298, 17.686], [-0.807, 9.838, 17.694], [2.047, 6.811, 17.721], [-0.093, 0.749, 18.374], [2.763, 8.835, 18.375], [-5.812, 6.814, 18.337], [5.62, 5.783, 18.384], [-2.959, 3.777, 18.386], [-3.67, 7.312, 18.362], [-0.809, 4.28, 18.376], [-1.523, 7.812, 18.346], [1.332, 4.781, 18.379], [0.614, 8.322, 18.386], [3.478, 5.284, 18.383], [-0.458, 2.512, 19.684], [-5.458, 5.046, 19.656], [1.69, 3.012, 19.667], [5.266, 7.561, 19.688], [-3.312, 5.547, 19.672], [3.834, 3.511, 19.669], [-1.165, 6.048, 19.657], [-1.877, 9.576, 19.669], [0.98, 6.55, 19.678], [0.261, 10.097, 19.666], [3.116, 7.053, 19.679], [0.972, 0.997, 20.348], [-4.028, 3.523, 20.341], [-4.74, 7.062, 20.334], [6.694, 6.042, 20.348], [-1.883, 4.03, 20.349], [-2.595, 7.56, 20.356], [0.26, 4.527, 20.359], [-0.448, 8.07, 20.338], [2.406, 5.028, 20.358], [1.686, 8.58, 20.337], [4.552, 5.527, 20.354], [0.62, 2.764, 21.675], [-4.382, 5.296, 21.631], [2.764, 3.259, 21.653], [-1.523, 2.259, 21.647], [-2.24, 5.798, 21.652], [4.91, 3.761, 21.669], [-0.098, 6.296, 21.639], [-0.814, 9.833, 21.636], [2.05, 6.803, 21.637], [1.331, 10.355, 21.634], [4.196, 7.3, 21.644], [-5.808, 6.808, 22.334], [-2.962, 3.767, 22.293], [-3.66, 7.308, 22.323], [-0.094, 0.743, 22.342], [-0.814, 4.28, 22.342], [-1.522, 7.811, 22.338], [1.334, 4.781, 22.323], [0.62, 8.328, 22.296], [3.475, 5.276, 22.334], [2.759, 8.831, 22.286], [5.623, 5.785, 22.322]]}}], "notes_on_the_results": {"notes": ["in cell 2 the two interfaces together are rich in the semiconductor's anions, as the search could choose among a face's endings and add atoms; a real contact with fewer to draw on could have another barrier", "the search could add or remove atoms at the chemical potentials given, as if from a reservoir, and the interface energy includes what that gained; had the two crystals been their only source, with pure elements left over or the alloy's proportions shifted, the same cells would give 1.80 J/m², or less if those elements reacted in turn"]}, "run_times": ["structure search with the learned potential PET-MAD, 7 runs (137 to 279 atoms): 624 to 2,011 s each on 16 vCPUs (AMD EPYC, Intel Xeon).", "r²SCAN relaxation in our DFT code, 3 runs (137 to 264 atoms): 119 to 445 s each on 16 vCPUs (AMD EPYC, Intel Xeon).", "r²SCAN single point in our DFT code (264 atoms): 1,078 s on 16 vCPUs (AMD EPYC).", "r²SCAN single point in our DFT code (137 atoms): 85 s on 16 vCPUs (AMD EPYC).", "r²SCAN single point in our DFT code (258 atoms): 328 s on 60 vCPUs (Intel Xeon)."]}